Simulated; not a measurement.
{"formula": "KHgCrF6", "space_group": "P-31c", "property": "magnetic ordering temperature, exchange couplings and magnons", "method": {"name": "r²SCAN+U (U = 1 eV on Cr) fit to collinear orders' energies, with a classical Monte Carlo", "program": "The DFT code and UppASD 6.0.2", "known_error": "On oxides and fluorides with a U it was mostly too low, and came within a quarter of the measured ordering temperature for 7 of 9 in our first test but only 1 of 11 in a second, where it gave 0.1 to 2 times the measured one, and it was far too high for a ferromagnetic iodide."}, "notes": ["These values belong to the calculated collinear order, which may well not be the real one, and another order would have others.", "The couplings are from the energies of collinear orders, with the relaxed crystal held. 10 runs were made, in cells of up to 36 atoms. The k-meshes have 16 to 48 points.", "The model leaves out anisotropy, which can hold a collinear order against a small gain.", "The Curie–Weiss temperature is much rougher than an ordering temperature, and can have the wrong sign where couplings compete.", "A coupling's neighbours are the number of such pairs that an atom of its first site has, on average.", "With the same couplings, quantum spins S would have mean-field and Curie–Weiss temperatures (S + 1)/S times as large as these classical ones.", "With a U the couplings and magnons may still be too strong. Classical spins order too low, which can hide that in the temperature.", "The values leave out spin–orbit coupling.", "The remaining notes are on the crystal's structure and ground state.", "In our tests on five chlorides and bromides, the gap in r²SCAN with a U was up to 1.5 eV too narrow. We have tested no fluoride, whose gap may be several eV too narrow.", "r²SCAN+U can choose the wrong magnetic order, or give one to a crystal that really has none."], "caution": "Some of these results are doubtful; see the notes after them.", "values": {"neel_temperature_K": null, "mean_field_temperature_K": null, "curie_weiss_temperature_K": -7.9, "model_keeps_the_order": false, "magnon_bandwidth_meV": null, "mean_spins_with_what_they_induce_μB": {"Cr": 3.0}, "chief_couplings": [{"pair": "Cr–Cr", "distance_Å": 5.74, "neighbours": 6, "spins": "67% opposed", "J_meV": -0.34}, {"pair": "Cr–Cr", "distance_Å": 6.24, "neighbours": 6, "spins": "33% opposed", "J_meV": 0.0}, {"pair": "Cr–Cr", "distance_Å": 8.48, "neighbours": 6, "spins": "opposed", "J_meV": 0.0}]}, "structure": {"cell": {"a": 5.745, "c": 10.56}, "sites": [["K", "2b", 0, 0, 0], ["Hg", "2c", "1/3", "2/3", 0.25], ["Cr", "2d", "2/3", "1/3", 0.25], ["F", "12i", 0.0514, 0.396, 0.6485]], "relaxed_in": "r²SCAN+U (U = 1 eV on Cr)", "starting_structure": "a calculated one from the Alexandria database"}, "ground_state": {"method": "r²SCAN+U", "program": "dft", "energy_above_hull_meV_per_atom": 22, "magnetic_order": "antiferromagnetic"}, "notes_on_the_results": {"notes": ["They are fitted to E = −Σ J e·e over pairs of unit vectors, so a positive J favours parallel spins. There are 3 couplings, out to 8.5 Å, which take in those of longer bonds. The fit misses the energies by 0.00 meV per spin, where those energies span 1.4 meV per spin.", "All of one atom's couplings add up to: Cr +0.69 meV. In such a sum each counts as positive where it favours this order. In the model, parallel spins lie 1.4 meV per spin above this order, with the structure held.", "Cooled in UppASD, the model ends in a spiral or canted state, 0.17 meV per spin below this order. That gain is 33.2% of the cooled state's energy. In that state the Cr–Cr pairs at 5.74 Å that are parallel in this order have a mean cosine of −0.50, and the Cr–Cr pairs at 5.74 Å that are opposed in this order have a mean cosine of −0.50.", "In a classical Monte Carlo (UppASD) the cooled state orders at 1.6 K, against 4.0 K in mean field. Since that state isn't the collinear order that was calculated, neither of its temperatures is given as a value. In two directions or three the order has next to no stiffness against a slow twist, since its couplings are weak there, or cancel. The Monte Carlo's figure then rests on what little holds the order together, and on the shape of the sample that was simulated, so it isn't given as a value. Whether and where the real crystal orders would also depend on quantum fluctuations and on the anisotropy, which is left out."]}, "run_times": {"this_property": ["r²SCAN+U single point, 8 runs (36 atoms, spin-polarised): from 11 s (16 k-points) to 38 s (32 k-points) on 16 vCPUs (Intel Xeon), summing to 2.8 min.", "r²SCAN+U single point, 2 runs (18 atoms, 48 k-points, spin-polarised): 19 to 27 s each on 4 vCPUs (Intel Xeon).", "UppASD, classical Heisenberg Monte Carlo temperature scan with the model's ground state (4 spins and 36 couplings per cell, supercells of some thousands of spins): 59 s on 16 vCPUs (AMD EPYC).", "Together these used 63 vCPU-minutes."]}}